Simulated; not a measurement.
{"material": "amorphous Zr₄₇Al₃₁Hf₁₁Y₁₁ oxide", "nominal_atomic_percent": {"Al": 11.11, "Hf": 3.94, "O": 64.16, "Y": 3.94, "Zr": 16.85}, "how_its_cells_were_made": "The learned potential PET-MAD-S 1.6 cooled 6 melts of about 101 atoms (starting temperature 3400 to 4400 K) at 75 to 96 K/ps, with its pressure corrected to DFT's, to 45% of their starting temperature, and then to 300 K in a few ps. VASP, in r²SCAN+rVV10 without spin, then relaxed each glass's atoms and volume at 0 K. Springs kept the hot anions from pairing. So fast a quench leaves more disorder than a real glass has, and the composition may really crystallise or unmix.", "cell": "Number 3 of 6. One cell's values scatter about the glass's.", "atoms_in_the_cell": {"Al": 12, "Hf": 4, "O": 66, "Y": 4, "Zr": 17}, "structure": {"method": "A learned potential's quench, last relaxed in r²SCAN+rVV10 by our DFT code.", "cubic_cell_side_angstrom": 10.704, "positions_angstrom": {"Al": [[7.9, 7.22, 4.84], [3.77, 4.56, 5.27], [10.59, 8.49, 3.61], [8.72, 7.18, 9.19], [5.93, 5.77, 10.16], [6.85, 8.13, 0.5], [4.11, 8.54, 2.04], [6.85, 0.7, 0.59], [1.49, 8.02, 5.64], [1.78, 0.09, 1.7], [3.13, 3.25, 8.16], [8.62, 2.15, 6.49]], "Hf": [[9.13, 9.52, 1.26], [0.41, 5.84, 8.01], [9.33, 9.81, 6.78], [0.94, 2.8, 6.36]], "O": [[7.48, 9.89, 10.67], [9.41, 10.0, 3.23], [9.2, 2.35, 2.67], [5.73, 7.18, 6.73], [2.95, 8.96, 5.53], [4.8, 9.49, 3.42], [1.44, 1.07, 5.32], [5.53, 9.67, 5.85], [4.54, 8.74, 8.43], [2.69, 9.24, 1.26], [3.82, 3.21, 9.92], [8.2, 5.86, 5.86], [4.63, 5.35, 0.69], [9.95, 2.78, 7.51], [7.5, 10.65, 7.21], [9.42, 0.84, 5.65], [3.57, 6.29, 5.75], [2.11, 3.89, 1.23], [0.17, 4.99, 6.22], [8.69, 7.72, 0.21], [1.24, 10.02, 3.34], [2.49, 1.03, 0.25], [0.08, 3.03, 4.58], [0.88, 1.59, 2.24], [2.58, 7.09, 9.56], [9.29, 6.97, 3.79], [10.57, 2.36, 10.41], [4.53, 5.62, 8.8], [9.12, 5.53, 8.53], [10.59, 7.39, 9.32], [4.13, 1.39, 5.45], [1.96, 1.9, 8.08], [5.5, 4.4, 5.08], [8.44, 8.28, 7.83], [6.34, 7.12, 4.04], [5.14, 8.61, 0.64], [9.45, 4.7, 0.56], [7.96, 8.91, 5.24], [8.2, 3.31, 5.21], [7.23, 2.56, 7.51], [7.87, 4.77, 3.06], [7.2, 0.69, 2.28], [0.23, 10.22, 0.55], [1.94, 9.68, 9.37], [6.75, 7.28, 9.45], [6.87, 6.29, 1.07], [2.7, 3.78, 6.42], [1.83, 6.48, 1.03], [3.29, 0.94, 2.66], [5.32, 0.55, 8.49], [5.55, 3.1, 2.3], [6.82, 1.14, 4.73], [7.51, 1.99, 10.33], [6.7, 4.36, 9.4], [1.59, 7.22, 7.16], [10.27, 10.62, 8.28], [0.01, 5.03, 2.81], [5.15, 1.18, 0.34], [10.68, 8.91, 5.48], [3.25, 4.47, 3.59], [1.78, 4.56, 8.74], [7.45, 8.68, 2.22], [1.23, 7.26, 4.08], [4.82, 2.98, 7.57], [10.46, 7.99, 1.82], [3.87, 7.07, 3.0]], "Y": [[6.59, 4.81, 6.9], [8.87, 3.47, 9.43], [5.58, 5.36, 2.77], [3.98, 10.14, 10.04]], "Zr": [[3.66, 7.1, 7.81], [0.03, 3.26, 1.52], [1.2, 8.23, 10.64], [0.89, 0.79, 9.44], [8.91, 6.19, 1.78], [6.44, 8.92, 7.67], [10.58, 0.96, 3.91], [9.54, 4.78, 4.64], [4.71, 7.86, 4.96], [3.72, 2.42, 1.39], [2.91, 5.24, 10.43], [5.74, 2.48, 9.35], [5.72, 1.15, 6.56], [3.06, 0.1, 4.53], [1.97, 5.82, 2.88], [7.3, 2.61, 3.34], [6.89, 9.94, 3.81]]}}, "density": {"method": "The volume that VASP's r²SCAN+rVV10 gave after the learned potential's quench.", "known_error": "It was 4% from the measured density (root mean square) in 45 oxide glasses and dense films.", "g_per_cm3": 5.42}, "thermal_conductivity": {"method": "Calculated by the harmonic theory of Allen and Feldman, in r²SCAN+rVV10 without spin, by our plane-wave PAW DFT code. That relaxed the cell's atoms again at its volume, to 0.003 eV/Å, and found its force constants by perturbation theory, at 500 eV and Γ. They were interpolated to 4×4×4 wavevectors, with the long-ranged forces of the Born charges. A mode's diffusivity sums its couplings to the others by the heat flux, and we gave that sum's delta function a Gaussian's standard deviation of 1.2 meV, which is four spacings of the lower half of the modes. The modes have Bose–Einstein statistics, and the structure is frozen at every temperature. Anharmonicity, the long free paths of sound waves, any electrons' heat and a film's interfaces are left out.", "known_error": "It usually reads low, and it failed its check on films. For about 55 bulk oxide glasses at room temperature, it gave a median 0.8 of the measured value, and 0.65 to 1.1 for eight in ten. About a quarter of those were measured as diffusivities, which we multiplied by our own heat capacities. For 19 oxide and nitride films the median was 0.8 too, but that range was 0.5 to 1.6, and it predicted the changes between one laboratory's films no better than assuming none. In–Zn and In–Ga–Zn oxides read 0.45 to 0.75, and no oxide of Hf or Zr could be checked. Other temperatures are nearly unchecked, and the cold values can be much lower still, as Si₃N₄'s was at 100 K.", "at_300_k_w_per_m_k": 0.989, "along_x_y_and_z_at_300_k_w_per_m_k": [1.03, 0.984, 0.953], "by_temperature_w_per_m_k": {"100 K": 0.449, "150 K": 0.651, "200 K": 0.802, "250 K": 0.911, "300 K": 0.989, "400 K": 1.09, "500 K": 1.14, "600 K": 1.18}}, "dielectric_response": {"method": "Perturbation theory in r²SCAN+rVV10 by our DFT code, on a shifted 2×2×2 mesh, with the ions' part from the harmonic modes at Γ. One soft mode can dominate that part in a cell.", "known_error": "These weren't themselves checked against measurements. In 356 oxide cells both constants were a median 2% above those of a method in VASP, whose static constant erred by about 25% against measured oxides. That one was 1.6 to 1.8 times too high for five of nine films with much La or Zr, and only 0.4 to 0.6 of the four highest measured constants, those of Nb₂O₅, SrTa₂O₆, LaLuO₃ and a bismuth borate.", "electronic_dielectric_constant": 4.09, "static_dielectric_constant": 20.6, "mean_born_charges_e": {"Al": 2.98, "Hf": 4.85, "O": -2.35, "Y": 3.89, "Zr": 4.98}}, "run_times": ["r²SCAN+rVV10 relaxation, perturbation theory with a field and Allen–Feldman sums in our DFT code (103 atoms): 566 s on 16 vCPUs (AMD EPYC)."]}